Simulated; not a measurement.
{"material": "amorphous Zr₀.₆Ta₀.₄O₂.₂ on Si", "family": "amorphous insulators on silicon, germanium and other cubic channels", "design": {"channel": "Si", "host": "Zr", "guest": "Ta", "share": 0.4, "nitrogen": 0}, "what": "band alignment of amorphous Zr₀.₆Ta₀.₄O₂.₂ and Si(001), as the mean of 10 stacks", "method": "A stack is periodic, with two abrupt interfaces on Si(001), and has no native oxide, interlayer, hydrogen or fixed charge. The insulator has just enough extra anions to take the electrons of the faces' cut bonds. The insulator was melted and quenched between the faces by the learned potential PET-MAD, with every mass set to 25 u, under restraints that keep the channel whole, its back bonds free of anions, the anions apart and the film unpolarised. Then r²SCAN relaxed it for up to about eight steps at one k-point, with the channel's inner planes held, and lined up the two sides by the potentials at their atoms. The insulator's edges are medians over 6 cells of the glass alone, which PET-MAD quenched and r²SCAN relaxed. They are from PBE0 with 1/ε∞ of exact exchange, in one snapshot of PET-MAD's zero-point and 300 K vibrations. The channel's edges are HSE06's at r²SCAN's lattice, with the valence edge raised as spin–orbit coupling raises r²SCAN's. The code is our DFT code, but for the channel's lattice and spin–orbit shift and the glass's ε∞, which are VASP's. The optical permittivity is from r²SCAN in VASP.", "check_against_measurements": {"summary": "This method failed its check, against internal photoemission from one group on 12 channels and photoemission from seven groups on silicon. Between channels, a change in the insulator's conduction edge over the channel's valence edge was 0.68 eV off (root mean square), where 0.5 was allowed and predicting no change gives 0.70. A change of insulator was 0.69 eV off for electrons, against 0.64, and 0.87 for holes, against 0.92. Without silica, both were about twice as far off as predicting no change. Against internal photoemission, the conduction edges of insulators other than silica lay 0.5 eV too low on silicon, on average, and 0.5 eV too high on germanium. Barriers for holes were 0.7 eV too high on average, and Al₂O₃'s and HfO₂'s on silicon 0.9 to 2.3 eV too high. Nine of the alloy channels weren't compared, SiGe among them. The channel's gap, which the barrier for electrons subtracts, is unchecked, as are the density, the permittivity and the bonds.", "properties": {}}, "caveats": ["The potential feels no long-range field, and it sets where the ions near the interface end up, and so the interface's dipole. Melting eight pairs again in r²SCAN moved their mean barriers by up to 0.7 eV, and the standard errors leave that out.", "A stack has a gap if r²SCAN gives it over 0.3 eV at its one k-point. The others are averaged in, and the mean is unsound if they are the majority.", "By our own rule, a cell is partly crystallised if its cations' strongest Bragg peak is over half a perfect crystal's. Glassy ones have 0.15 to 0.4 of it, and some lie between.", "The hybrid's gaps of these glasses can miss those of real films by about 2 eV either way. Silica's is 9.9 eV against a measured 8.9 (Afanas'ev and Stesmans, 2000)."], "why_null": "On silicon, melts by this potential put the conduction edges of Al₂O₃, AlN and ZrO₂ 0.9 to 1.7 eV below those from internal photoemission, so such melts' barriers are left null where the cations are mostly Al or mostly Zr.", "against_photoemission": "This very pair wasn't compared. In the check's ZrO₂ on Si, the insulator's conduction edge over the channel's valence edge is 0.57 eV below the median of 3 series of measurements (whose values span 1.0 eV), and the barrier for holes is 0.30 eV above the median of 3 series of measurements (whose values span 0.6 eV). This design may miss by another amount.", "percent_of_stacks_with_a_gap": 90.0, "channel_gap_ev": 1.117, "values": {"electron_barrier_ev": null, "hole_barrier_ev": null, "insulator_gap_ev": 5.487, "density_g_cm3": 6.097, "optical_permittivity": 4.3}, "standard_errors_of_sampling": {"electron_barrier_ev": null, "hole_barrier_ev": null, "insulator_gap_ev": 0.164, "density_g_cm3": 0.14, "optical_permittivity": 0.107}, "standard_deviation_between_stacks_ev": 0.228, "with_the_glass_edges_from": {"r2scan": {"electron_barrier_ev": null, "hole_barrier_ev": null}, "hse06": {"electron_barrier_ev": null, "hole_barrier_ev": null}, "dielectric_dependent_pbe0_at_rest": {"electron_barrier_ev": null, "hole_barrier_ev": null}}, "partly_crystallised_but_counted_with_the_rest": {"stacks": "0 of 10", "cells_of_the_glass": "0 of 6"}, "definitions": "The barrier for holes is the channel's valence edge less the insulator's, and that for electrons is the insulator's conduction edge less the channel's. By our own rule, the glass's valence edge passes over one filled level for every 20 anions, which in oxides usually puts it 0.2 to 0.7 eV under the highest, and with nitrogen can put it further. Its conduction edge passes over up to as many empty levels that are spread over fewer than ten atoms.", "run_times": ["r²SCAN and HSE06 on the channel's crystal in our DFT code (8 atoms): 26 s on 16 vCPUs (Intel Xeon).", "melt, quench and vibrations of the glass with PET-MAD, 6 runs (96 atoms): 2,016 to 2,925 s each on 4 vCPUs (AMD EPYC).", "r²SCAN relaxation of the glass in our DFT code, 6 runs (96 atoms): 234 to 653 s each on 16 vCPUs (AMD EPYC, Intel Xeon).", "levels of the glass in our DFT code, once with HSE06 and twice with dielectric-dependent PBE0, 6 runs (96 atoms): 194 to 673 s each on 16 vCPUs (AMD EPYC, Intel Xeon).", "melt and quench of the insulator on the channel with PET-MAD, 10 runs (216 atoms): 495 to 1,370 s each on 16 vCPUs (AMD EPYC, Intel Xeon).", "r²SCAN relaxation of the stack in our DFT code, 10 runs (216 atoms): 96 to 228 s each on 16 vCPUs (AMD EPYC, Intel Xeon)."]}